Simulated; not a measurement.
{"formula": "Tl2TcI4Cl2", "space_group": "C2/m", "property": "refractive index and optical absorption", "method": {"name": "r²SCAN+rVV10 by independent particles, moved to HSE06's gap, without excitons, local fields, phonons or spin–orbit coupling", "program": "dft", "known_error": "We have no test on magnets, and in our tests on 54 other crystals with direct gaps over 1.2 eV, it missed the refractive index measured below the gap by 3% on average."}, "notes": ["In a magnet one shift for all transitions is crude, and those within an ion's own shell, which colour many such crystals, are missing. With Tl, spin–orbit coupling could lower the edge by anything from almost nothing to about 1.2 eV, and no value from this spectrum is corrected for that. If p, d or f levels of Tl and I form a band edge, spin–orbit coupling mixes them, which can brighten a weak or forbidden transition, though not one that parity forbids, and can shrink the spread between polarisations.", "Spin–orbit coupling, which is left out, may change the gap and this spectrum.", "The onsets share the error of HSE06's gap. In our one test on a magnet of a 4d or 5d metal HSE06's gap was about 2 eV wider than the measured one, and in 44 magnetic insulators of 3d metals it missed by 0.7 eV on average.", "The remaining notes are on the crystal's structure and ground state.", "Without a U, the gap in r²SCAN+rVV10 of a compound with moments on an open d shell can be several times too narrow.", "r²SCAN+rVV10 can choose the wrong magnetic order, or give one to a crystal that really has none."], "caution": "Some of these results are doubtful; see the notes after them.", "structure": {"cell": {"a": 12.304, "b": 7.854, "c": 7.912, "beta": 129.32}, "sites": [["Tl", "4i", 0.2503, 0, 0.7035], ["Tc", "2a", 0, 0, 0], ["I", "8j", 0.0288, 0.2451, 0.7857], ["Cl", "4i", 0.244, 0, 0.2853]], "relaxed_in": "r²SCAN+rVV10", "starting_structure": "a calculated one from the Alexandria database"}, "values": {"refractive_index_at_long_wavelengths": 2.53, "electronic_permittivity": 6.42, "refractive_index_at_589_nm": 3.18, "refractive_index_at_589_nm_by_polarisation": {"at 52° from a": 2.77, "at 13° from c": 3.29, "along b": 3.45}, "birefringence_at_long_wavelengths": 0.179, "birefringence_at_589_nm": 0.673, "abbe_number": null, "onset_of_direct_absorption_at_1_per_μm_eV": 2.03, "onset_above_band_gap_eV": 0.39, "onset_of_direct_absorption_at_10_per_μm_eV": 2.22, "direct_absorption_at_589_nm_per_μm": 3.7, "efficiency_of_an_ideal_solar_cell_0.5_μm_thick_by_direct_absorption_percent": 20.3}, "ground_state": {"method": "r²SCAN+rVV10", "program": "dft", "energy_above_hull_meV_per_atom": 0, "magnetic_order": "antiferromagnetic"}, "notes_on_the_results": {"notes": ["Every transition is moved up by 0.63 eV, which makes the least direct gap 1.65 eV, as in HSE06. That is also its band gap, to within 0.02 eV.", "The transition across r²SCAN+rVV10's least direct gap is forbidden or nearly so: its Kane energy 2|p|²/m is under 0.01 eV. The first transition at that point whose mean Kane energy is 1 eV or more lies 1.79 eV higher.", "Direct absorption that is under 1 per μm, but can still matter in a thick piece, begins at the least direct gap of 1.65 eV.", "Some polarisation reaches 1 per μm at 1.92 eV, and at 2.23 eV all of them do, a spread of 0.31 eV. The first polarisation lies along b and the last at 57° from a, 90° apart.", "Up to 9 eV, the mean ε₂, smoothed by 0.1 eV, has peaks of 4.9 at 2.6 eV and 9.3 at 5.0 eV.", "Light of 589 nm lies above the direct gap, so the index there is the real part of a complex one, which we haven't tested and which can change fast with the wavelength. The mean index rises by 0.1549 from 656 to 486 nm, for an Abbe number of 14.1, which doesn't count, since the crystal absorbs at or near those wavelengths.", "Sunlight (AM1.5G) offers 24.5 mA/cm² above the band gap of 1.64 eV, of which a film 500 nm thick on a mirror, with no reflection at its front, absorbs 16.6. With only the radiative loss of a perfect absorber with that gap, a film's efficiency would be 20.3%."]}, "run_times": {"this_property": ["HSE06 single point with band energies (18 atoms, 12 k-points, bands at 6 k-points, spin-polarised): 1.8 min on 16 vCPUs (Intel Xeon).", "r²SCAN+rVV10 single point with independent-particle optics (18 atoms, 64 k-points, 235 bands, k·p interpolation between the k-points, spin-polarised): 3.5 min on 16 vCPUs (Intel Xeon).", "r²SCAN+rVV10 single point with independent-particle optics (18 atoms, 64 k-points, 1 k-point for the optics, 40 empty bands, spin-polarised): 78 s on 16 vCPUs (Intel Xeon).", "Together these used 1.8 vCPU-hours."]}}